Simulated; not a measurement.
{"title": "SiH₄(g) + NH₂* → NH(SiH₃)* + H₂(g), at a surface Al atom on AlN(10-10)", "sort": "exchange with a surface group", "process": "epitaxy on AlN from the vapour, or its doping, pretreatment or contamination", "equation": "SiH₄(g) + NH₂* → NH(SiH₃)* + H₂(g)", "surface": "AlN(10-10): the unreconstructed m-plane. It is clean but for the reacting site. The site is two bonded surface atoms (Al and N), of which the first bears NH₂ and the second H. The step takes place at the first of those two atoms. In the equation, * marks a group on the surface.", "molecules": ["silane"], "series": [{"series": "exchange with a surface group, as the crystal changes (reaction: SiH₄(g) + NH₂* → NH(SiH₃)* + H₂(g); face: (10-10); cover of the other sites: none; other atom's group: H)", "what_changes": "the crystal", "here": "AlN, at a surface Al atom"}, {"series": "exchange with a surface group, as the reaction changes (crystal: AlN; face: (10-10); cover of the other sites: none; other atom's group: H; at a surface Al atom)", "what_changes": "the reaction", "here": "SiH₄(g) + NH₂* → NH(SiH₃)* + H₂(g)"}], "method": {"slab": "The slab has 6 atomic layers, and was built at the bulk's r²SCAN+rVV10 lattice constants. Its lowest two layers are held, as is the underside's ending of H. The top's reconstruction and cover were chosen, and weren't tested against others. For this record DFT relaxed all but the 48 held atoms of the slab's 116 (Al₄₈N₄₉H₁₉), in a periodic cell of 12.42 by 9.95 Å at 90° (1.23 nm²) that is 25 Å high.", "dft": "Plane-wave PAW DFT in our DFT code, with a cutoff of 510 eV (around which the plane waves fade out), a 2×2 mesh of k-points shifted from Γ by 0.5 and 0.5 of a step, Gaussian smearing of 0.02 eV and a dipole correction. Each gas is one molecule in a box, at the same cutoff. Structures were converged on r²SCAN+rVV10's own forces, to 0.03 eV/Å unless a doubt says otherwise, by our optimiser, in which a learned potential only chooses the next point. Each energy is then a single point with a search for lower electronic states, magnetic ones included. The values in HSE06-D3(BJ), rev-vdW-DF2, RPBE and ωB97M-V are such single points on r²SCAN+rVV10's structures, and not those methods' own minima or saddles. RPBE has no dispersion term, so can put a state that dispersion binds, as it does a large adsorbed molecule, far too high.", "search": "Paths were searched with the potential PET-MAD (PET-MAD-S 1.6, learned from r²SCAN without spin), with D3(BJ) added. From 4 choices of reacting atoms it relaxed 103 poses with the bonds half made, tried to climb from 18 of them to saddles, and drove the bonds from 26 other starts, and found 2 paths, repeats included. The choices were of these sorts: the two bonds swap partners; the molecule's Si atom gives one of its own H atoms to the leaving group, and takes the surface's. 3 of the lowest paths were then tried in DFT. Each saddle has a negative curvature in DFT, and was followed down on both sides. A lower path, or another reaction altogether, may exist. Any barrier between the gas and the path's start wasn't searched for in DFT.", "zero_point_terms": "They are harmonic, from the vibrations of 9 atoms at and around the reacting bonds, with all the others held. Each is for r²SCAN+rVV10's own states, and needn't suit a method whose value is between others.", "warnings": "The optimiser's points go through the program's interface for dynamics, which can warn of a trajectory's energy whenever the search jumps to an unrelated structure. A real change of electronic state at a given structure shows against its single point, and is then listed as a doubt."}, "known_errors": ["This sort of step hasn't been checked against measurements. Where 17 of our saddles' energies from the gas were set against experiments, mostly for small molecules on silicon and metals, r²SCAN+rVV10 was off by 0.38 eV on average (70% of their mean size), and too low in 16. On the same structures the error was 0.30 eV (55%) in rev-vdW-DF2, 0.28 eV (51%) in RPBE.", "In 94 random steps of this kind, a second search with two to four times the tries found a path more than 0.1 eV lower, or one with no barrier, in 6, where barriers averaged 1.0 eV. Six slower ones hadn't ended, and neither search can find a mechanism that wasn't among its routes.", "On our structures, mostly of non-metals, VASP's single points repeated 133 of r²SCAN+rVV10's barriers to 0.008 eV on average (1% of their mean size), and 159 reaction energies to 0.012 eV (1%). A finer k-mesh moved such values by under 0.01 eV on average (under 1%), and by 0.17 eV at most.", "Energies are electronic ones, extrapolated to no smearing, with no zero-point, thermal or entropy terms and no spin–orbit coupling. They hold for this slab and coverage, and the slab's size wasn't varied for this case."], "doubts": ["Some of these results are doubtful; see the notes after them."], "reacting_bonds": {"site_and_mechanism": "the two bonds swap partners", "bonds_to_form": ["Si117–N114", "H118–H115"], "bonds_to_break": ["Si117–H118", "N114–H115"]}, "outcome": "Three saddles were found on the path.", "values": [{"quantity": "barrier", "definition": "The energy of saddle 3 less that of intermediate 3. It's the path's largest rise from a minimum to a later saddle.", "eV": {"r²SCAN+rVV10": 0.5, "HSE06-D3(BJ)": 0.57, "rev-vdW-DF2": 0.5, "RPBE": 0.5, "ωB97M-V": 0.67}, "agreement": "The slab's 4 methods with dispersion span 0.17 eV, or 34% of r²SCAN+rVV10's value.", "zero_point_term_to_add_eV": {"r²SCAN+rVV10": -0.1}}, {"quantity": "saddle's energy from the gas", "definition": "The energy of saddle 1 less that of the reactants apart. It's negative where the saddle lies below the gas's level. In RPBE, another of the path's saddles or minima gives a larger value, which is the one given.", "eV": {"r²SCAN+rVV10": -0.28, "HSE06-D3(BJ)": -0.41, "rev-vdW-DF2": -0.21, "RPBE": 0.24, "ωB97M-V": -0.31}, "agreement": "The slab's 4 methods with dispersion agree on the sign, and span 0.20 eV, or 71% of r²SCAN+rVV10's value. RPBE, without dispersion, has the opposite sign to r²SCAN+rVV10.", "zero_point_term_to_add_eV": {"r²SCAN+rVV10": 0.03}}, {"quantity": "reverse barrier", "definition": "The energy of saddle 1 less that of intermediate 3. It's the largest such rise on the way back from the path's end. In RPBE, another of the path's saddles or minima gives a larger value, which is the one given.", "eV": {"r²SCAN+rVV10": 0.71, "HSE06-D3(BJ)": 0.74, "rev-vdW-DF2": 0.67, "RPBE": 0.48, "ωB97M-V": 0.66}, "agreement": "The slab's 4 methods with dispersion span 0.08 eV, or 11% of r²SCAN+rVV10's value.", "zero_point_term_to_add_eV": {"r²SCAN+rVV10": -0.01}}, {"quantity": "adsorption energy", "definition": "The energy of the path's start less that of the reactants apart. It's negative where the gas binds. The value includes a change of the surface's own, in which Al1–N114 parted. Only places near the reacting sites were searched.", "eV": {"r²SCAN+rVV10": -0.51, "HSE06-D3(BJ)": -0.63, "rev-vdW-DF2": -0.43, "RPBE": -0.02, "ωB97M-V": -0.51}, "agreement": "The slab's 4 methods with dispersion agree on the sign, and span 0.20 eV, or 39% of r²SCAN+rVV10's value.", "zero_point_term_to_add_eV": {"r²SCAN+rVV10": 0.06}}, {"quantity": "reaction energy", "definition": "The energy of the products apart less that of the reactants apart. It's negative where the step releases energy. The surface after was relaxed from this path's end, and may not be in its lowest form.", "eV": {"r²SCAN+rVV10": -0.67, "HSE06-D3(BJ)": -0.74, "rev-vdW-DF2": -0.56, "RPBE": -0.17, "ωB97M-V": -0.64}, "agreement": "The slab's 4 methods with dispersion agree on the sign, and span 0.18 eV, or 27% of r²SCAN+rVV10's value. RPBE, without dispersion, has the same sign as r²SCAN+rVV10.", "zero_point_term_to_add_eV": {"r²SCAN+rVV10": -0.17}}, {"quantity": "reaction energy before anything leaves", "definition": "The energy of the path's end less that of the reactants apart.", "eV": {"r²SCAN+rVV10": -0.96, "HSE06-D3(BJ)": -1.06, "rev-vdW-DF2": -0.79, "RPBE": -0.21, "ωB97M-V": -0.92}, "agreement": "The slab's 4 methods with dispersion agree on the sign, and span 0.27 eV, or 28% of r²SCAN+rVV10's value. RPBE, without dispersion, has the same sign as r²SCAN+rVV10.", "zero_point_term_to_add_eV": {"r²SCAN+rVV10": -0.03}}, {"quantity": "desorption energy of what leaves", "definition": "The energy of the products apart less that of the path's end. It includes the surface's relaxation afterwards, and no barrier to it was searched for.", "eV": {"r²SCAN+rVV10": 0.29, "HSE06-D3(BJ)": 0.32, "rev-vdW-DF2": 0.22, "RPBE": 0.05, "ωB97M-V": 0.28}, "agreement": "The slab's 4 methods with dispersion agree on the sign, and span 0.10 eV, or 34% of r²SCAN+rVV10's value. RPBE, without dispersion, has the same sign as r²SCAN+rVV10.", "zero_point_term_to_add_eV": {"r²SCAN+rVV10": -0.13}}], "rate_constants": {"about": "log₁₀ of rates in s⁻¹ over one saddle at one site, by harmonic transition-state theory. Each takes its method's energies, and r²SCAN+rVV10's quantum vibrations of the atoms that the zero-point terms cover, with those under 50 cm⁻¹ raised to that. The spread is that of the methods with dispersion. It isn't the whole error, since tunnelling, other paths, anharmonic motion and the other atoms' entropy are left out. None is given where a barrier is too low for the theory, or from a molecule that the method binds by under 3kT. They haven't been checked against measurements, and aren't rates of growth or etching.", "tables": [{"of": "From intermediate 3 over saddle 3.", "rates": [{"celsius": 1100, "log10_per_second": {"r²SCAN+rVV10": 11.4, "HSE06-D3(BJ)": 11.2, "rev-vdW-DF2": 11.4, "RPBE": null, "ωB97M-V": 10.8}, "spread_in_decades": 0.6}, {"celsius": 1350, "log10_per_second": {"r²SCAN+rVV10": 11.7, "HSE06-D3(BJ)": 11.5, "rev-vdW-DF2": 11.7, "RPBE": null, "ωB97M-V": 11.2}, "spread_in_decades": 0.5}, {"celsius": 1600, "log10_per_second": {"r²SCAN+rVV10": 11.9, "HSE06-D3(BJ)": 11.7, "rev-vdW-DF2": 11.9, "RPBE": null, "ωB97M-V": 11.4}, "spread_in_decades": 0.5}]}]}, "notes": ["Where two minima follow each other on the path, the saddle between them wasn't located. They can differ in conformation or in bonding.", "A separate search over sites and conformers found no product of this equation alone that lies more than 0.05 eV below this path's.", "The first path began above the adsorbed complex, and had its top at +1.16 eV from the reactants apart in r²SCAN+rVV10. So the potential also drove the step's bonds from that complex, and DFT tried the lowest of those paths. This record gives the second path. The first's last energy is -0.67 eV."], "states": {"about": "All of these are r²SCAN+rVV10's, unless a key names another method. An atom's number is its place in the cell, and a bonded neighbour is any atom within about 1.3 times the sum of the covalent radii, which at a saddle can be a mere contact. Energies count from the surface before the step, with any arriving gas far away. An imaginary wavenumber is from DFT's curvature along a direction that the optimiser's model gave, so its size is a lower limit. Stiff vibrations are the harmonic ones above 1300 cm⁻¹, of the atoms around the reacting bonds alone. A slab's gap and edges are those of the whole thin slab at its k-points, surface states and underside included, so they aren't the material's own. Those points omit Γ, so they can overstate even the slab's gap, and serve only to compare states. Where a molecule has no bound empty level, its LUMO is a state of its box. The dipole is the whole cell's, and is positive where its positive end is on top.", "in_order": [{"state": "the surface before the step", "is": "a minimum", "lengths_Å": {"N114–H115": 1.02}, "stiff_vibrations_per_cm": [1576, 3436, 3531], "bonded_neighbours_Å": {"N114": "H116 1.02, H115 1.02, Al2 1.99, Al1 2.07", "H115": "N114 1.02"}, "bader_charges_e": {"N114": -1.58, "H115": 0.39}, "gap_eV": {"r²SCAN+rVV10": 3.1, "HSE06-D3(BJ)": 3.82}, "band_edges_from_the_vacuum_eV": {"r²SCAN+rVV10": {"highest_filled": -5.1, "lowest_empty": -2.01}, "HSE06-D3(BJ)": {"highest_filled": -5.59, "lowest_empty": -1.77}}, "dipole_e_Å": 1.31}, {"state": "the arriving gas", "is": "a molecule of SiH₄", "lengths_Å": {"Si117–H118": 1.48}, "stiff_vibrations_per_cm": [2237, 2242, 2243, 2244], "bonded_neighbours_Å": {"Si117": "H120 1.48, H119 1.48, H118 1.48, H121 1.48", "H118": "Si117 1.48"}, "bader_charges_e": {"Si117": 2.77, "H118": -0.69}, "homo_lumo_gap_eV": {"r²SCAN+rVV10": 8.81, "HSE06-D3(BJ)": 9.0}}, {"state": "the path's start", "is": "a minimum", "energy_eV": -0.51, "lengths_Å": {"Si117–N114": 4.87, "H118–H115": 4.69, "Si117–H118": 1.52, "N114–H115": 1.02}, "stiff_vibrations_per_cm": [1573, 2037, 2202, 2261, 2294, 3437, 3535], "bonded_neighbours_Å": {"N114": "H116 1.02, H115 1.02, Al2 1.99, Al3 2.08", "H115": "N114 1.02", "Si117": "H120 1.47, H121 1.48, H119 1.49, H118 1.52, Al1 2.95", "H118": "Si117 1.52, Al1 1.94"}, "bader_charges_e": {"N114": -1.58, "H115": 0.38, "Si117": 2.77, "H118": -0.78, "sum over the atoms from the gas": -0.05}, "gap_eV": {"r²SCAN+rVV10": 3.08, "HSE06-D3(BJ)": 3.8}, "dipole_e_Å": 1.48, "other_bonds_since_the_reactants": "Al1–Si117, Al1–H118 and Al3–N114 formed, and Al1–N114 parted"}, {"state": "saddle 1", "is": "a saddle", "energy_eV": -0.28, "lengths_Å": {"Si117–N114": 4.15, "H118–H115": 3.96, "Si117–H118": 1.52, "N114–H115": 1.01}, "angles_deg": {"H118–Si117–N114": 67, "H115–N114–Si117": 100, "Si117–H118–H115": 98, "N114–H115–H118": 75}, "imaginary_wavenumber_per_cm": 100, "stiff_vibrations_per_cm": [1565, 2044, 2214, 2270, 2289, 3506, 3600], "bonded_neighbours_Å": {"N114": "H116 1.01, H115 1.01, Al2 1.84", "H115": "N114 1.01", "Si117": "H121 1.47, H120 1.47, H119 1.49, H118 1.52, Al1 2.96", "H118": "Si117 1.52, Al1 1.92"}, "bader_charges_e": {"N114": -1.54, "H115": 0.38, "Si117": 2.77, "H118": -0.78}, "gap_eV": {"r²SCAN+rVV10": 3.3, "HSE06-D3(BJ)": 4.03}, "dipole_e_Å": 1.33, "other_bonds_since_the_reactants": "Al1–Si117 and Al1–H118 formed, and Al1–N114 parted"}, {"state": "intermediate 1", "is": "a minimum", "energy_eV": -0.44, "lengths_Å": {"Si117–N114": 2.09, "H118–H115": 2.65, "Si117–H118": 1.59, "N114–H115": 1.02}, "other_bonds_since_the_reactants": "Al1–Si117 and Al1–H118 formed, and Al1–N114 parted"}, {"state": "saddle 2", "is": "a saddle", "energy_eV": -0.42, "lengths_Å": {"Si117–N114": 1.96, "H118–H115": 2.5, "Si117–H118": 1.7, "N114–H115": 1.03}, "angles_deg": {"H118–Si117–N114": 81, "H115–N114–Si117": 111, "Si117–H118–H115": 71, "N114–H115–H118": 72}, "imaginary_wavenumber_per_cm": 165, "stiff_vibrations_per_cm": [1579, 1612, 2004, 2120, 2206, 3335, 3477], "bonded_neighbours_Å": {"N114": "H116 1.02, H115 1.03, Al2 1.92, Si117 1.96", "H115": "N114 1.03", "Si117": "H119 1.48, H120 1.50, H121 1.52, H118 1.70, N114 1.96", "H118": "Si117 1.70, Al1 1.73"}, "bader_charges_e": {"N114": -1.61, "H115": 0.42, "Si117": 2.85, "H118": -0.78}, "gap_eV": {"r²SCAN+rVV10": 3.16, "HSE06-D3(BJ)": 3.9}, "dipole_e_Å": 0.92, "other_bonds_since_the_reactants": "Al1–H118 formed, and Al1–N114 parted"}, {"state": "intermediate 2", "is": "a minimum", "energy_eV": -0.73, "lengths_Å": {"Si117–N114": 1.81, "H118–H115": 2.81, "Si117–H118": 2.41, "N114–H115": 1.04}, "other_bonds_since_the_reactants": "Al1–H118 formed, and Al1–N114 parted"}, {"state": "intermediate 3", "is": "a minimum", "energy_eV": -1.0, "lengths_Å": {"Si117–N114": 1.76, "H118–H115": 2.14, "Si117–H118": 4.51, "N114–H115": 1.03}, "stiff_vibrations_per_cm": [1576, 1701, 2097, 2186, 2258, 2267, 3341], "bonded_neighbours_Å": {"N114": "H115 1.03, H116 1.10, Si117 1.76, Al2 1.96", "H115": "N114 1.03", "Si117": "H119 1.48, H120 1.48, H121 1.50, N114 1.76", "H118": "Al1 1.63"}, "bader_charges_e": {"N114": -1.82, "H115": 0.44, "Si117": 2.89, "H118": -0.78}, "gap_eV": {"r²SCAN+rVV10": 2.75, "HSE06-D3(BJ)": 3.46}, "dipole_e_Å": 1.36, "other_bonds_since_the_reactants": "Al1–H118 formed, and Al1–N114 parted"}, {"state": "saddle 3", "is": "a saddle", "energy_eV": -0.5, "lengths_Å": {"Si117–N114": 1.73, "H118–H115": 0.95, "Si117–H118": 3.85, "N114–H115": 1.44}, "angles_deg": {"H118–Si117–N114": 24, "H115–N114–Si117": 135, "Si117–H118–H115": 11, "N114–H115–H118": 170}, "imaginary_wavenumber_per_cm": 731, "stiff_vibrations_per_cm": [1381, 1481, 1765, 1937, 2235, 2244, 3180], "bonded_neighbours_Å": {"N114": "H116 1.04, Si117 1.73, Al2 1.90", "H115": "H118 0.95", "Si117": "H119 1.48, H120 1.48, H121 1.53, N114 1.73", "H118": "H115 0.95, Al1 1.80"}, "bader_charges_e": {"N114": -1.9, "H115": 0.35, "Si117": 2.89, "H118": -0.52}, "gap_eV": {"r²SCAN+rVV10": 3.16, "HSE06-D3(BJ)": 3.89}, "dipole_e_Å": 1.2, "other_bonds_since_the_reactants": "Al1–H118 formed, and Al1–N114 parted"}, {"state": "the path's end", "is": "a minimum", "energy_eV": -0.96, "lengths_Å": {"Si117–N114": 1.68, "H118–H115": 0.77, "Si117–H118": 5.0, "N114–H115": 3.28}, "stiff_vibrations_per_cm": [1817, 2231, 2245, 3413, 3959], "bonded_neighbours_Å": {"N114": "H116 1.02, Si117 1.68, Al2 1.85", "H115": "H118 0.77", "Si117": "H120 1.48, H119 1.48, H121 1.58, N114 1.68", "H118": "H115 0.77"}, "bader_charges_e": {"N114": -2.0, "H115": -0.1, "Si117": 2.9, "H118": 0.06}, "gap_eV": {"r²SCAN+rVV10": 3.29, "HSE06-D3(BJ)": 4.03}, "dipole_e_Å": 1.17, "other_bonds_since_the_reactants": "Al3–H121 formed, and Al1–N114 parted"}, {"state": "the surface after the step", "is": "a minimum", "lengths_Å": {"Si117–N114": 1.68}, "stiff_vibrations_per_cm": [1814, 2233, 2247, 3428], "bonded_neighbours_Å": {"N114": "H116 1.02, Si117 1.68, Al2 1.85", "Si117": "H120 1.48, H119 1.48, H121 1.58, N114 1.68"}, "bader_charges_e": {"N114": -2.0, "Si117": 2.9}, "gap_eV": {"r²SCAN+rVV10": 3.29, "HSE06-D3(BJ)": 4.04}, "band_edges_from_the_vacuum_eV": {"r²SCAN+rVV10": {"highest_filled": -5.55, "lowest_empty": -2.26}, "HSE06-D3(BJ)": {"highest_filled": -6.05, "lowest_empty": -2.01}}, "dipole_e_Å": 1.08, "other_bonds_since_the_reactants": "Al3–H121 formed, and Al1–N114 parted"}, {"state": "the leaving gas", "is": "a molecule of H₂", "lengths_Å": {"H118–H115": 0.74}, "stiff_vibrations_per_cm": [4432], "bonded_neighbours_Å": {"H115": "H118 0.74", "H118": "H115 0.74"}, "bader_charges_e": {"H115": 0.0, "H118": 0.0}, "homo_lumo_gap_eV": {"r²SCAN+rVV10": 10.91, "HSE06-D3(BJ)": 11.49}}]}, "structures": {"about": "Positions in Å of the reacting groups and the atoms that hold them, with the vacuum along +z. The slab is periodic in its plane, so two bonded atoms may be printed a cell apart. The minima and saddles are r²SCAN+rVV10's.", "the path's start": "Al1 1.57 2.57 13.60; Al2 4.83 2.41 13.75; Al3 7.59 2.54 13.77; N114 6.15 2.17 15.23; H115 6.17 1.20 15.54; H116 6.16 2.74 16.06; Si117 1.55 3.09 16.51; H118 1.55 1.99 15.45; H119 1.54 2.27 17.75; H120 0.32 3.89 16.41; H121 2.81 3.84 16.43", "saddle 1": "Al1 1.57 2.57 13.60; Al2 4.74 2.42 13.80; Al3 7.67 2.56 13.63; N114 5.44 2.08 15.47; H115 5.48 1.11 15.77; H116 5.32 2.66 16.29; Si117 1.54 3.00 16.53; H118 1.63 1.96 15.42; H119 1.57 2.14 17.74; H120 0.25 3.71 16.42; H121 2.73 3.87 16.49", "saddle 2": "Al1 1.58 2.54 13.72; Al2 4.61 2.44 13.74; Al3 7.76 2.59 13.52; N114 4.28 1.92 15.56; H115 4.16 0.91 15.49; H116 5.07 2.07 16.18; Si117 2.79 2.73 16.55; H118 1.90 1.97 15.32; H119 2.72 1.71 17.62; H120 1.56 3.57 16.72; H121 3.78 3.82 16.93", "saddle 3": "Al1 1.60 2.56 13.74; Al2 4.63 2.43 13.69; Al3 7.74 2.58 13.61; N114 4.45 1.79 15.46; H115 3.03 2.01 15.52; H116 4.45 0.77 15.28; Si117 5.78 2.21 16.48; H118 2.08 2.06 15.41; H119 5.96 1.32 17.65; H120 5.68 3.63 16.90; H121 7.08 2.11 15.68", "the path's end": "Al1 1.56 2.57 13.59; Al2 4.67 2.42 13.78; Al3 7.74 2.56 13.66; N114 4.87 1.89 15.55; H115 1.59 1.92 15.55; H116 4.65 0.89 15.56; Si117 6.32 2.19 16.35; H118 1.55 1.22 15.22; H119 6.66 1.24 17.43; H120 6.49 3.60 16.76; H121 7.58 2.00 15.41"}, "notes_on_the_results": {"doubts": ["As relaxed, the surface differs from the surface as it was built and described: it has gained 1 Al–N bond.", "The search met a form of the surface 0.23 eV below the one that it began from, and energies count from the lower. A state that doesn't share that form may be too high by about as much.", "At saddle 1 none of the step's own bonds is clearly forming or breaking: each is either well beyond a bond's length or little changed by the unstable mode, in which N114 moves most. So it's either a very loose saddle or that of another motion on the way, such as a group's turning. Values that rest on it are this path's, and a better path may lie lower.", "The barrier counts from a well 0.49 eV below the whole adsorbed gas, in which a ligand has passed to the surface (Al1–H118 formed). It isn't that of a direct exchange."]}, "run_times": ["relaxations with the learned potential PET-MAD and D3(BJ) (116 atoms): 75 s on 8 vCPUs (Intel Xeon).", "search for the step's paths with the learned potential PET-MAD and D3(BJ) (121 atoms): 6,808 s on 16 vCPUs (AMD EPYC).", "r²SCAN+rVV10 relaxation in our DFT code, with the learned potential PET-MAD choosing the steps, 9 runs (116 to 121 atoms): 46 to 149 s each on 16 vCPUs (AMD EPYC, AMD EPYC 9755, Intel Xeon).", "r²SCAN+rVV10 single point in our DFT code, with a search for lower electronic states, 20 runs (116 to 121 atoms): 65 to 333 s each on 16 vCPUs (AMD EPYC, AMD EPYC 9755, Intel Xeon, Intel Xeon 6975P-C).", "r²SCAN+rVV10 relaxation of a molecule in our DFT code, with the learned potential PET-MAD choosing the steps, 3 runs (2 to 5 atoms): 17 to 56 s each on 8 vCPUs (AMD EPYC, AMD EPYC 9755, Intel Xeon).", "r²SCAN+rVV10 single point of a molecule in our DFT code, with a search for lower electronic states, 3 runs (2 to 5 atoms): 20 to 27 s each on 8 vCPUs (AMD EPYC, AMD EPYC 9755).", "r²SCAN+rVV10 search for saddles and their ends in our DFT code, with the learned potential PET-MAD choosing the steps, 3 runs (121 atoms): 1,202 to 1,489 s each on 16 vCPUs (AMD EPYC, AMD EPYC 9755).", "search for the lowest product with the learned potential PET-MAD and D3(BJ) (121 atoms): 259 s on 16 vCPUs (Intel Xeon).", "rev-vdW-DF2 single point of a molecule in our DFT code, with a search for lower electronic states, 3 runs (2 to 5 atoms): 10 to 13 s each on 8 vCPUs (AMD EPYC, AMD EPYC 9755).", "RPBE single point of a molecule in our DFT code, with a search for lower electronic states, 3 runs (2 to 5 atoms): 6 to 9 s each on 8 vCPUs (AMD EPYC, AMD EPYC 9755).", "HSE06-D3(BJ) single point of a molecule in our DFT code, with a search for lower electronic states, 3 runs (2 to 5 atoms): 10 to 15 s each on 8 vCPUs (AMD EPYC, AMD EPYC 9755).", "ωB97M-V single point of a molecule in our DFT code, with a search for lower electronic states, 3 runs (2 to 5 atoms): 37 to 139 s each on 8 vCPUs (AMD EPYC, AMD EPYC 9755, Intel Xeon).", "rev-vdW-DF2 single point in our DFT code, with a search for lower electronic states (116 atoms): 42 s on 16 vCPUs (AMD EPYC).", "RPBE single point in our DFT code, with a search for lower electronic states (116 atoms): 93 s on 16 vCPUs (AMD EPYC).", "HSE06-D3(BJ) single point in our DFT code, with a search for lower electronic states (116 atoms): 18 s on one H100.", "ωB97M-V single point in our DFT code, with a search for lower electronic states (116 atoms): 43 s on one H100.", "rev-vdW-DF2 single points on 4 structures in our DFT code, with a search for lower electronic states (121 atoms): 279 s on 16 vCPUs (Intel Xeon).", "RPBE single points on 4 structures in our DFT code, with a search for lower electronic states (121 atoms): 237 s on 16 vCPUs (Intel Xeon).", "HSE06-D3(BJ) single points on 4 structures in our DFT code, with a search for lower electronic states (121 atoms): 62 s on one H100.", "ωB97M-V single points on 4 structures in our DFT code, with a search for lower electronic states (121 atoms): 244 s on one H100.", "r²SCAN+rVV10 force constants by finite differences in our DFT code, 12 runs (116 to 121 atoms): 220 to 1,661 s each on 16 vCPUs (AMD EPYC, AMD EPYC 9755, Intel Xeon, Intel Xeon 6975P-C).", "r²SCAN+rVV10 force constants by finite differences in our DFT code, 3 runs (2 to 5 atoms): 46 to 126 s each on 8 vCPUs (AMD EPYC, AMD EPYC 9755, Intel Xeon).", "search for paths from the adsorbed complex with the learned potential PET-MAD and D3(BJ) (121 atoms): 2,720 s on 8 vCPUs (AMD EPYC 9755).", "r²SCAN+rVV10 search for a saddle in our DFT code, with the learned potential PET-MAD choosing the steps (121 atoms): 199 s on 16 vCPUs (AMD EPYC 9755).", "rev-vdW-DF2 single points on 7 structures in our DFT code, with a search for lower electronic states (121 atoms): 833 s on 16 vCPUs (AMD EPYC 9755).", "RPBE single points on 7 structures in our DFT code, with a search for lower electronic states (121 atoms): 482 s on 16 vCPUs (AMD EPYC 9755).", "HSE06-D3(BJ) single points on 7 structures in our DFT code, with a search for lower electronic states (121 atoms): 5,016 s on 16 vCPUs (AMD EPYC 9755).", "ωB97M-V single points on 7 structures in our DFT code, with a search for lower electronic states (121 atoms): 275 s on one H100."]}